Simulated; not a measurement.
{"formula": "V12Ge3Sb", "space_group": "Pmmm", "property": "Mössbauer parameters", "of": {"nucleus": "121Sb"}, "method": {"name": "r²SCAN", "program": "dft", "known_error": "In our tests its isomer shifts missed 16 measured ones by 0.5 mm/s on average, and its quadrupole couplings missed 83 measured ones of various elements, three of them Sb's, by 10% in the median."}, "notes": ["The parameters are for atoms at rest. Velocities are for the γ ray of 37.13 keV. The coupling is eQVzz, for the ground level's tabulated quadrupole moment Q of −543 mb (Stone, IAEA, INDC(NDS)-0833, 2021).", "The hyperfine field rests on the calculated magnetic order, leaves out its orbital and dipolar parts, and isn't given as a value. At Sb in Pd₂MnSb it was 15% too large (Phys. Rev. C 13, OSTI 7362589).", "The isomer shift is against InSb, from the density at the nucleus by a straight line that is fitted to the measured shifts of 16 sites. In our tests that line put InSb itself at +0.47 mm/s, and not at zero. How well it ranks similar crystals hasn't been tested.", "Spin–orbit coupling is left out, which can move the gradients at and beside Sb. In our tests it moved some heavy elements' by next to nothing, and Bi's in Bi₂Se₃ by over half.", "The gradients are those of the magnetic state, whose order, uneven filling of the orbitals or slight distortion can give a site a gradient or an asymmetry that the structure's symmetry forbids."], "caution": "The crystal's structure or ground state is in some doubt; see the notes after the results.", "structure": {"cell": {"a": 4.779, "b": 4.799, "c": 9.531}, "sites": [["V", "2i", 0.2553, 0, 0], ["V", "2j", 0.2405, 0, 0.5], ["V", "2r", 0, 0.5, 0.1242], ["V", "2r", 0, 0.5, 0.3675], ["V", "4v", 0.5, 0.2451, 0.2428], ["Ge", "1f", 0.5, 0.5, 0], ["Ge", "2q", 0, 0, 0.249], ["Sb", "1h", 0.5, 0.5, 0.5]], "relaxed_in": "r²SCAN", "starting_structure": "a calculated one from the Alexandria database"}, "values": {"sites": {"Sb": {"isomer_shift_mm_per_s": 3.47, "quadrupole_coupling_mm_per_s": -1.11, "Vzz_1e21_V_per_m2": 2.53, "asymmetry": 0.25, "Vzz_axis": "along c", "contact_hyperfine_field_T": null}}}, "ground_state": {"method": "r²SCAN", "program": "dft", "energy_above_hull_meV_per_atom": 10, "magnetic_order": "ferrimagnetic", "kind_of_order_is_decided_in_this_method": false}, "notes_on_the_results": {"notes": ["At Sb the calculation gives a contact hyperfine field of −1.1 T, counted as positive along the crystal's net spin moment.", "By Löwdin's projections, Sb's valence shell holds 1.43 s and 3.81 p electrons, of which the p orbital along the axis of Vzz holds 1.26 electrons, and the two across it 1.27 each on average. These counts move charge from anions to cations, so they compare only between sites with like neighbours, and to about 0.03 electron. In our tests an imbalance of under 0.2 electron followed the gradient poorly. In a few test crystals an s electron was worth about −19 mm/s of shift, and a p electron +1.", "The remaining notes are on the crystal's structure and ground state.", "The magnetic order is undecided, since the lowest states are too close to rank with confidence. DFT often gives a metal weak moments that the real one lacks, so this one's may not be real."]}, "run_times": {"this_property": ["r²SCAN single point with electric field gradients, 2 runs (16 atoms, spin-polarised): 5.7 min (448 k-points) and 11 min (900 k-points) on 16 vCPUs (AMD EPYC).", "r²SCAN single point (16 atoms, 448 k-points, spin-polarised): 7.1 min on 16 vCPUs (AMD EPYC).", "Together these used 6.2 vCPU-hours."]}}